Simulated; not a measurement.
{"formula": "BiKrF7", "space_group": "P2_1/c", "property": "relaxed structure and formation energy", "method": {"name": "r²SCAN+rVV10", "program": "dft", "known_error": "On crystals of molecules or chains in our tests, it missed measured formation enthalpies by 0.07 eV per atom and volumes by 3% on average; but in 131 F-rich crystals, r²SCAN+rVV10, mostly without a U, made every volume smaller than the measured one, by 6% on average. Its competing phases and elements may have used any of our builds. Put on one zero, their energies agreed within 0.13 meV per atom in nine of ten, but about one magnetic run in fifty ended in another state."}, "notes": ["DFT took every step of the relaxation. No distortion of lower symmetry was looked for, except any that an order of spins or orbitals brings, so the crystal may be unstable against one.", "The values with spin–orbit coupling rest on a further run, with no atom moved. All the others leave it out. In our tests on four compounds of Pb, formation energies lay 0.12 eV per atom below measured enthalpies on average without the coupling, and 0.03 below with it.", "The hull is built from a list of measured and predicted phases of these elements, in the same method. Most of those were relaxed by a learned potential and then loosely by DFT, which in a few left the potential's cell as it was.", "Without spin–orbit coupling, which lowers free atoms of Tl, Pb, Bi and Po, the cohesive energy is too high.", "The cohesive energy is relative to free atoms, and not to free molecules.", "A label such as F1 counts that element's sites, in the structure's order.", "Our list of phases has no other structure of this formula, so none was compared.", "In a crystal of molecules, the gap in r²SCAN+rVV10 was typically 35 to 45% narrower than by G₀W₀ in our tests."], "structure": {"cell": {"a": 5.161, "b": 10.608, "c": 10.76, "beta": 96}, "sites": [["Bi", "4e", 0.097, 0.009, 0.2622], ["Kr", "4e", 0.4837, 0.7312, 0.9784], ["F", "4e", 0.0092, 0.6401, 0.1217], ["F", "4e", 0.0926, 0.5822, 0.3907], ["F", "4e", 0.1899, 0.103, 0.6963], ["F", "4e", 0.2555, 0.6359, 0.6826], ["F", "4e", 0.3038, 0.5611, 0.9335], ["F", "4e", 0.3528, 0.1221, 0.9781], ["F", "4e", 0.4176, 0.1105, 0.2482]], "relaxed_in": "r²SCAN+rVV10", "before_relaxation": {"source": "a measured one from the Crystallography Open Database", "space_group": "P2_1/c", "cell": {"a": 5.336, "b": 10.513, "c": 11.046, "beta": 94.79}, "sites": [["Bi", "4e", 0.0995, 0.0123, 0.2701], ["Kr", "4e", 0.4858, 0.7349, 0.9753], ["F", "4e", 0.0008, 0.6334, 0.1108], ["F", "4e", 0.0836, 0.5918, 0.3694], ["F", "4e", 0.17, 0.101, 0.6917], ["F", "4e", 0.2435, 0.6242, 0.6773], ["F", "4e", 0.3098, 0.5637, 0.9229], ["F", "4e", 0.3506, 0.1243, 0.9778], ["F", "4e", 0.3973, 0.1181, 0.2525]]}}, "values": {"formation_energy_eV_per_atom": -1.374, "energy_above_hull_meV_per_atom": 0, "cohesive_energy_eV_per_atom": 2.35, "band_gap_eV": 3.25, "gap_is_direct": true, "least_direct_gap_eV": 3.25, "density_g_per_cm3": 4.83, "volume_Å3_per_atom": 16.27, "magnetic_order": "none", "formation_energy_with_spin_orbit_eV_per_atom": -1.32, "band_gap_with_spin_orbit_eV": 3.25, "least_direct_gap_with_spin_orbit_eV": 3.26, "dimensions_of_bonding": 0, "is_polar": false, "nearest_neighbours_Å": {"Kr–F": 1.81, "Bi–F": 1.98}, "neighbours": {"Bi": "6 F (3 at 1.98, 2 at 1.99 and 1 at 2.16 Å) [BiF₆ octahedron, angles 81 to 98°]", "Kr": "2 F at 1.81 and 2.06 Å (178° apart)", "F1, F2, F3, F4 and F7": "1 Bi at 1.98 to 1.99 Å", "F5": "1 Kr at 2.06 Å and 1 Bi at 2.16 Å (Kr–F–Bi 132°)", "F6": "1 Kr at 1.81 Å"}, "lowest_mixture_of_other_formulas": [{"formula": "BiF5", "space_group": "I4/m", "share_of_atoms": 0.667, "formation_energy_eV_per_atom": -1.98, "structure_is_from": "the Materials Project"}, {"formula": "KrF2", "space_group": "I4/mmm", "share_of_atoms": 0.333, "formation_energy_eV_per_atom": -0.155, "structure_is_from": "the Materials Project"}], "energy_above_that_mixture_meV_per_atom": -2}, "measured": ["Measured at an unlisted temperature: a = 5.336 Å, b = 10.513 Å, c = 11.046 Å and β = 94.79° (Inorganic Chemistry, 2001; COD 4319842). The relaxed volume is 5.1% smaller. In the measured cell, the relaxed fractional coordinates put every atom within 0.26 Å of its measured place. One Bi atom's 6 nearest F in the measured crystal lie at a mean of 1.97 Å, and in the relaxed one the same atoms lie at a mean of 2.01 Å. Either the calculation or the measurement may be at fault, since published coordinates are often much less sure than the cell."], "notes_on_the_results": {"notes": ["Its volume ends 5% smaller than in the measured structure from which it began. The calculation leaves out thermal and zero-point expansion.", "The strongest bonds, judged by their lengths, form separate BiKrF₇ groups, and the shortest contact between those is F–F at 2.67 Å.", "Started from a learned potential's guess instead, DFT ends with 36 of the 36 atoms over 0.15 Å from the places that are given, by up to 0.58 Å for F, in a cell that is strained by up to 8%. That is 21 meV higher for all 36 atoms together, though on another k-mesh.", "The formation energy is relative to rhombohedral Bi, Kr atoms and F₂ molecules.", "The relaxed crystal is itself among the listed phases, one from the Materials Project, and the Materials Project or the COD lists a sample in its space group.", "No moments survive from a start with parallel spins.", "The band gap is direct, at Γ. The valence bands are as high at a point near k = (0.14, 0, 0.36), to within 0.01 eV. Here k is in the reciprocal axes of the conventional cell."]}, "run_times": {"relaxation_and_ground_state": ["The learned potential PET-MAD, first guess at the structure, which DFT may not use (36 atoms): 28 s on 4 vCPUs (AMD EPYC).", "r²SCAN+rVV10 single point, 2 runs (36 atoms, spin-polarised): 16 s (20 k-points) and 22 s (16 k-points) on 16 vCPUs (Intel Xeon).", "r²SCAN+rVV10 single point (36 atoms, 12 k-points): 28 s on 4 vCPUs (Intel Xeon).", "r²SCAN+rVV10 relaxation, 6 runs (36 atoms): from 12 s (12 k-points, 9 steps) to 53 s (20 k-points, 13 steps) on 16 vCPUs, summing to 3.1 min.", "r²SCAN+rVV10 single point with band energies, 2 runs (36 atoms, 20 k-points): 12 s (bands at 16 k-points) and 28 s (bands at 63 k-points) on 16 vCPUs (Intel Xeon).", "r²SCAN+rVV10+SOC single point with band energies (36 atoms, 12 k-points, bands at 14 k-points): 44 s on 16 vCPUs (Intel Xeon).", "Together these used 86 vCPU-minutes."]}}